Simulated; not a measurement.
{"formula": "Ag3MgF6", "space_group": "P2_1/c", "property": "surface energy and band edges", "of": {"face": "(0 1 0)", "termination": "half a plane of F, with half a plane of F at 0.54 Å, Ag at 1.34 Å, F at 1.45 Å, AgMg at 1.64 Å, F at 1.84 Å, Ag at 1.94 Å, 2 F at 2.78 Å, 2 F at 3.32 Å and Ag at 4.16 Å beneath it as cut"}, "method": {"name": "r²SCAN on a slab, with HSE06 for the band edges that are marked so", "program": "dft", "known_error": "Magnets with a gap are untested, and on ten faces of other crystals ionisation energies were on average 0.8 eV too low in r²SCAN and 0.4 eV off in HSE06, and up to 1.7 and 1.1 too low."}, "notes": ["The slab was started in the crystal's magnetic order, and no other was tried at the face.", "The moments are sizes, for each element's outermost atoms, however deep those lie. Each is within a sphere whose radius is about 0.4 of its atom's shortest bond, so a change in that bond at the face changes the value by that alone.", "The cut isn't flat, but goes round some atoms.", "The cut breaks 21.1 Ag–F (2.11 to 2.68 Å) bonds per nm², for the two new faces together.", "The slab's atoms weren't shaken in DFT, so any distortion that orders the orbitals at the face may have been missed. In our tests with a U on six faces whose ions have a choice of orbitals, shaking lowered two surface energies, by 12 and 23%.", "The slab is bare and stoichiometric. A learned potential (PET-OMat) chose its cut and starting positions, from which r²SCAN relaxed it, with its middle held. A reconstruction may have been missed.", "The remaining notes are on the crystal's structure and ground state.", "r²SCAN can choose the wrong magnetic order, or give one to a crystal that really has none."], "caution": "Some of these results are doubtful; see the notes after them.", "structure": {"cell": {"a": 5.428, "b": 5.624, "c": 10.036, "beta": 119.5}, "sites": [["Ag", "2a", 0, 0, 0], ["Ag", "4e", 0.2674, 0.0531, 0.7569], ["Mg", "2d", 0.5, 0, 0.5], ["F", "4e", 0.1897, 0.0346, 0.2897], ["F", "4e", 0.2644, 0.697, 0.0611], ["F", "4e", 0.3717, 0.2076, 0.0625]], "relaxed_in": "r²SCAN", "starting_structure": "a calculated one from the Alexandria database", "slab": {"atoms": 60, "thickness_A": 16.9, "surface_cell": {"a": 5.43, "b": 8.75, "gamma": 93.2}}}, "values": {"surface_energy_J_per_m2": 0.54, "ionisation_energy_eV": 7.05, "electron_affinity_eV": 6.74, "ionisation_energy_hse06_eV": 7.81, "electron_affinity_hse06_eV": 6.19, "gap_at_face_eV": 0.3, "tensile_surface_stress_averaged_over_directions_N_per_m": 0.0, "outer_atoms_move_out_from_slab_middle_A": {"F": -0.36}, "moment_within_spheres_of_topmost_atoms_μB": {"Ag": 0.49}, "their_moment_within_spheres_in_the_crystal_μB": {"Ag": 0.04}}, "ground_state": {"method": "r²SCAN", "program": "dft", "energy_above_hull_meV_per_atom": 28, "magnetic_order": "ferromagnetic", "kind_of_order_is_decided_in_this_method": false}, "notes_on_the_results": {"notes": ["Relaxing forms new Ag–F bonds of 2.16 Å in place of severed ones.", "It moves Ag atoms by up to 1.0 Å, so the values are of a face that has rearranged, and may no longer end as it was cut.", "The remaining notes are on the crystal's structure and ground state.", "The magnetic order is undecided, since the lowest states are too close to rank with confidence.", "The gap depends on the order: in r²SCAN and on the same k-points, another state, with opposed spins and no net moment, has a gap that is 0.07 eV wider.", "Without a U, the gap in r²SCAN of a compound with moments on an open d shell can be several times too narrow."]}, "run_times": {"this_property": ["The learned potential PET-OMat, first guess at the structure, which DFT may not use (20 atoms): 15 s on 4 vCPUs (AMD EPYC).", "The learned potential PET-OMat, screening and relaxations of candidate slabs, 4 runs: from 2.0 min (at most 96 atoms, 1 face) to 5.1 min (at most 96 atoms, 14 faces) on 16 vCPUs (Intel Xeon), summing to 12 min.", "r²SCAN relaxation in a fixed cell, 7 runs (spin-polarised, cell with vacuum): from 63 s (60 atoms, 20 k-points, 3 steps) to 9.5 min (80 atoms, 6 k-points, 11 steps) on 16 vCPUs, summing to 22 min.", "r²SCAN single point, 14 runs (spin-polarised): from 20 s (20 atoms, 120 k-points) to 2.6 min (60 atoms, 30 k-points, cell with vacuum) on 16 vCPUs, summing to 15 min.", "r²SCAN single point with band energies, 4 runs (spin-polarised): from 7 s (20 atoms, 72 k-points, bands at 1 k-point) to 7.1 min (60 atoms, 24 k-points, bands at 29 k-points, cell with vacuum) on 16 vCPUs, summing to 14 min.", "r²SCAN single point with band energies (20 atoms, 24 k-points, bands at 1 k-point, spin-polarised): 16 s on 4 vCPUs (Intel Xeon).", "HSE06 single point with band energies (20 atoms, 24 k-points, bands at 4 k-points, spin-polarised): 37 s on 16 vCPUs (AMD EPYC).", "HSE06 single point, 3 runs (40 atoms, spin-polarised, cell with vacuum): from 2.6 min (6 k-points) to 2.9 min (9 k-points) on 16 vCPUs, summing to 8.2 min.", "Together these used 19 vCPU-hours.", "These runs were for 4 cuts of its faces together."]}}